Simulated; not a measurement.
{"material": "Pnma PtSi(011) on Pnma Ni₂Si(100)", "family": "joints between two conductors", "design": {"substrate": "Ni2Si", "film": "PtSi", "fit": 1}, "method": "One abrupt interface between two stoichiometric slabs in vacuum, at 0 K, with the film strained to the substrate. Each crystal was relaxed beforehand in r²SCAN+rVV10 in VASP. The learned potential PET-MAD ranked its faces and endings, and with D3 chose the arrangement, and but for a ferromagnet set the film's thinning and inner displacements and each slab's far face, which DFT holds as they are. r²SCAN+rVV10 in our DFT code (PAW, 480 eV, dipole correction) relaxed up to 6 Å on each side of the interface, and the same atoms of each slab alone, for up to three pairs of endings. The values are those of the pair with the highest work of separation less what its two cuts cost in the potential.", "check_against_measurements": {"summary": "The works were compared with published values for 30 pairs. The 6 pairs of solid elements, whose values rest on estimated surface energies, were 0.27 J/m² off (root mean square), but the 24 of a metal on a carbide, nitride or boride, mostly measured as liquid drops and then raised by 28% (the median by which the solid metals' calculated surface energies exceed their liquids' measured surface tensions), were 1.3 J/m² too high on average, and their differences hardly beat predicting none (1.15 against 1.26 J/m²). The work functions of 41 faces, nearly all of elements, were 0.31 eV off, and 0.11 eV too low on average. Works between other compounds, and the distance, are unchecked. About a fifth of the library was added after this comparison: most of its magnets, ordered alloys and semimetals, every crystal of over 24 atoms, and those with Pr, Nd or a noble gas.", "properties": {"work of separation": {"bar": "missed, with an error in a change of 1.18 J/m², against a bar of 0.45 and 1.44 for predicting no change", "least_change_taken_as_resolved": "1.45 J/m²"}, "contact potential": {"bar": "missed, with an error in a change of 0.41 eV, against a bar of 0.30 and 0.82 for predicting no change", "least_change_taken_as_resolved": "0.45 eV"}}}, "known_limit": "Where a line on other endings gives only their values, their warnings weren't printed. Such an ending may have a field, charge in its bands, next to no gap or rearranged atoms, as about half of those in a test of junctions did.", "warnings": ["Nothing tests whether the two crystals would react, or whether this interface could be grown. Other faces, endings or oxygen contents can give very different values."], "substrate": {"formula": "Ni2Si", "space_group": "Pnma", "lattice_lengths_A": [4.913, 3.698, 6.996], "face": "(100)", "cells_in_the_ending": 1, "outer_planes_before_relaxing": "Ni, Ni at 0.4 Å, NiSi at 1.1 Å, NiSi at 1.7 Å", "bare_work_function_eV": 4.59}, "film": {"formula": "PtSi", "space_group": "Pnma", "lattice_lengths_A": [5.611, 3.606, 5.932], "face": "(011)", "cells_in_the_ending": 1, "outer_planes_before_relaxing": "Si₂, Pt₂ at 0.9 Å, Pt₂ at 1.2 Å, Si₂ at 2.1 Å", "bare_work_function_eV": 5.04}, "fit": "2 cells of PtSi(011) on 3 of Ni₂Si(100), with [01-1] along [001], in 77.6 Å² and 154 atoms; the film is strained by +0.8% and −1.1% in the plane and +0.3% along its normal", "values": {"work_of_separation_J_per_m2": 3.13, "shortest_distance_across_A": 2.2, "contact_potential_eV": 0.45}, "standard_errors": {}, "definitions": {"work_of_separation_J_per_m2": "The energy to part the interface into two relaxed slabs, with the film still strained.", "shortest_distance_across_A": "The shortest distance between an atom of the substrate and one of the film.", "contact_potential_eV": "The film's work function less the substrate's, on the bare faces that join."}, "search": ["the learned potential PET-MAD, with D3's dispersion, relaxed 48 placings of 3 pairs of endings, and has a work of separation of 3.36 J/m² for this one", "Ni₂Si ends, before relaxing and in one cell of its face, in Ni, Ni at 0.4 Å, NiSi at 1.1 Å, NiSi at 1.7 Å", "PtSi ends, before relaxing and in one cell of its face, in Si₂, Pt₂ at 0.9 Å, Pt₂ at 1.2 Å, Si₂ at 2.1 Å"], "other_endings": ["in the same DFT with Ni₂Si ending in Ni, NiSi at 0.7 Å, NiSi at 1.3 Å, Ni at 2.0 Å, which ranks 0.25 J/m² behind: contact potential +0.20 eV and work of separation 2.79 J/m²", "in the same DFT with Ni₂Si ending in NiSi, NiSi at 0.7 Å, Ni at 1.4 Å, Ni at 1.8 Å, which ranks 0.61 J/m² behind: contact potential +0.38 eV and work of separation 2.52 J/m²"], "bonding": "shortest distance across 2.20 Å (Si–Ni, the film's atom first); contacts within 1.17 times their covalent radii and 0.7 Å of both atoms' shortest: Si–Ni 15.5 per nm² at 2.20–2.58 Å, Pt–Ni 11.6 per nm² at 2.49–2.82 Å, Si–Si 1.3 per nm² at 2.51 Å", "structure": {"cell_A": [[0.0, 6.996, 0.0], [-11.094, 0.0, 0.0], [0.0, 0.0, 38.4]], "symbols": "Ni Si Si Ni Ni Ni Ni Si Si Ni Ni Ni Ni Si Si Ni Ni Ni Ni Si Si Ni Ni Ni Ni Si Si Ni Ni Ni Ni Si Si Ni Ni Ni Ni Si Si Ni Ni Ni Ni Si Si Ni Ni Ni Ni Si Si Ni Ni Ni Ni Si Si Ni Ni Ni Ni Si Si Ni Ni Ni Ni Si Si Ni Ni Ni Ni Si Si Ni Ni Ni Ni Si Si Ni Ni Ni Ni Si Si Ni Ni Ni Si Si Pt Pt Pt Pt Si Si Si Si Pt Pt Pt Pt Si Si Si Si Pt Pt Pt Pt Si Si Si Si Pt Pt Pt Pt Si Si Si Si Pt Pt Pt Pt Si Si Si Si Pt Pt Pt Pt Si Si Si Si Pt Pt Pt Pt Si Si Si Si Pt Pt Pt Pt Si Si", "substrate_atoms": 90, "positions_from_the_learned_potential_A": [[-6.47, 0.46, 7.49], [-6.47, 2.73, 7.57], [-4.62, 6.28, 7.95], [-4.62, 3.98, 8.08], [-4.62, 1.61, 8.64], [-6.47, 5.44, 9.04], [-6.47, 3.05, 9.84], [-6.47, 0.75, 9.8], [-4.62, 4.26, 10.35], [-4.62, 6.56, 10.43], [-4.62, 1.97, 11.14], [-6.47, 4.97, 11.54], [-6.47, 0.42, 12.11], [-6.47, 2.7, 12.32], [-4.62, 6.2, 12.72], [-4.62, 3.92, 12.91], [-4.62, 1.46, 13.53], [-6.48, 5.51, 13.92], [-6.46, 3.06, 14.57], [-6.48, 0.76, 14.7], [-4.6, 4.26, 15.19], [-4.62, 6.57, 15.28], [-4.62, 2.01, 15.96], [-6.46, 4.99, 16.28], [-6.47, 0.43, 16.96], [-6.49, 2.68, 17.37], [-4.62, 6.23, 17.53], [-4.62, 3.91, 17.62], [-4.65, 1.52, 18.4], [-6.41, 5.27, 18.61], [-2.77, 0.46, 7.49], [-2.77, 2.73, 7.57], [-0.92, 6.28, 7.95], [-0.92, 3.98, 8.08], [-0.92, 1.61, 8.64], [-2.77, 5.44, 9.04], [-2.77, 3.05, 9.84], [-2.77, 0.75, 9.8], [-0.92, 4.26, 10.35], [-0.92, 6.56, 10.43], [-0.93, 1.97, 11.14], [-2.77, 4.97, 11.54], [-2.77, 0.42, 12.11], [-2.77, 2.7, 12.32], [-0.92, 6.2, 12.72], [-0.92, 3.92, 12.91], [-0.92, 1.45, 13.55], [-2.76, 5.51, 13.95], [-2.77, 3.05, 14.57], [-2.76, 0.77, 14.73], [-0.93, 4.26, 15.2], [-0.92, 6.55, 15.37], [-0.94, 2.02, 15.99], [-2.75, 4.98, 16.38], [-2.77, 0.47, 17.0], [-2.76, 2.7, 17.45], [-0.97, 6.26, 17.74], [-0.91, 3.96, 17.78], [-0.89, 1.55, 18.41], [-2.86, 5.46, 18.78], [-10.17, 0.46, 7.49], [-10.17, 2.73, 7.57], [-8.32, 6.28, 7.95], [-8.32, 3.98, 8.08], [-8.32, 1.61, 8.64], [-10.17, 5.44, 9.04], [-10.17, 3.05, 9.84], [-10.17, 0.75, 9.8], [-8.32, 4.26, 10.35], [-8.32, 6.56, 10.43], [-8.32, 1.97, 11.14], [-10.17, 4.97, 11.54], [-10.17, 0.42, 12.11], [-10.17, 2.7, 12.32], [-8.32, 6.2, 12.72], [-8.32, 3.92, 12.91], [-8.33, 1.46, 13.54], [-10.17, 5.51, 13.94], [-10.18, 3.05, 14.59], [-10.17, 0.76, 14.74], [-8.33, 4.25, 15.2], [-8.33, 6.54, 15.34], [-8.31, 1.99, 15.96], [-10.19, 4.99, 16.32], [-10.17, 0.39, 17.04], [-10.16, 2.7, 17.22], [-8.27, 6.22, 17.68], [-8.33, 3.92, 17.62], [-8.31, 1.47, 18.37], [-10.12, 5.31, 18.7], [-8.12, 5.34, 30.91], [-7.27, 1.84, 30.91], [-6.31, 6.76, 30.08], [-9.09, 3.26, 30.09], [-6.35, 3.87, 29.87], [-3.5, 0.37, 29.87], [-4.54, 5.31, 29.12], [-5.3, 1.81, 29.12], [-8.05, 3.58, 27.97], [-7.34, 0.08, 27.96], [-6.31, 5.02, 27.09], [-9.08, 1.52, 27.09], [-6.29, 2.1, 26.84], [-3.55, 5.6, 26.83], [-4.51, 3.53, 25.96], [-5.33, 0.03, 25.96], [-8.08, 1.77, 24.88], [-7.32, 5.25, 24.89], [-6.32, 3.14, 24.0], [-9.08, 6.72, 24.05], [-6.3, 0.24, 23.73], [-3.51, 3.79, 23.83], [-4.56, 1.72, 22.91], [-5.28, 5.17, 23.03], [-8.14, 0.05, 21.72], [-7.24, 3.53, 21.72], [-6.3, 1.57, 20.68], [-9.08, 4.92, 21.06], [-6.32, 5.72, 21.03], [-3.53, 2.01, 20.83], [-4.48, 6.86, 19.94], [-5.22, 3.6, 19.79], [-2.57, 5.34, 30.91], [-1.72, 1.84, 30.91], [-0.76, 6.76, 30.08], [-3.54, 3.26, 30.09], [-0.8, 3.87, 29.87], [-9.04, 0.37, 29.87], [-10.09, 5.31, 29.12], [-10.85, 1.81, 29.12], [-2.51, 3.58, 27.97], [-1.79, 0.08, 27.96], [-0.76, 5.02, 27.09], [-3.54, 1.52, 27.09], [-0.74, 2.1, 26.84], [-9.1, 5.6, 26.83], [-10.06, 3.53, 25.96], [-10.88, 0.03, 25.96], [-2.51, 1.79, 24.89], [-1.72, 5.29, 24.88], [-0.76, 3.23, 23.99], [-3.5, 6.71, 24.06], [-0.75, 0.3, 23.74], [-9.09, 3.81, 23.78], [-10.08, 1.73, 22.92], [-10.81, 5.25, 22.79], [-2.49, 6.99, 21.79], [-1.73, 3.51, 21.74], [-0.71, 1.42, 21.04], [-3.57, 4.89, 21.19], [-0.79, 5.51, 20.64], [-9.06, 2.07, 20.81], [-10.19, 0.4, 19.44], [-10.91, 3.39, 19.75]], "relaxed_positions_A": [[-6.47, 0.46, 7.49], [-6.47, 2.73, 7.57], [-4.62, 6.28, 7.95], [-4.62, 3.98, 8.08], [-4.62, 1.61, 8.64], [-6.47, 5.44, 9.04], [-6.47, 3.05, 9.84], [-6.47, 0.75, 9.8], [-4.62, 4.26, 10.35], [-4.62, 6.56, 10.43], [-4.62, 1.97, 11.14], [-6.47, 4.97, 11.54], [-6.47, 0.42, 12.11], [-6.47, 2.7, 12.32], [-4.62, 6.2, 12.72], [-4.62, 3.92, 12.91], [-4.61, 1.42, 13.57], [-6.48, 5.57, 13.97], [-6.47, 3.07, 14.55], [-6.47, 0.81, 14.81], [-4.6, 4.27, 15.19], [-4.61, 6.57, 15.36], [-4.62, 2.07, 16.02], [-6.45, 4.95, 16.33], [-6.45, 0.42, 17.04], [-6.49, 2.69, 17.49], [-4.62, 6.21, 17.6], [-4.6, 3.91, 17.72], [-4.66, 1.5, 18.46], [-6.42, 5.24, 18.67], [-2.77, 0.46, 7.49], [-2.77, 2.73, 7.57], [-0.92, 6.28, 7.95], [-0.92, 3.98, 8.08], [-0.92, 1.61, 8.64], [-2.77, 5.44, 9.04], [-2.77, 3.05, 9.84], [-2.77, 0.75, 9.8], [-0.92, 4.26, 10.35], [-0.92, 6.56, 10.43], [-0.93, 1.97, 11.14], [-2.77, 4.97, 11.54], [-2.77, 0.42, 12.11], [-2.77, 2.7, 12.32], [-0.92, 6.2, 12.72], [-0.92, 3.92, 12.91], [-0.91, 1.41, 13.6], [-2.75, 5.59, 14.0], [-2.77, 3.08, 14.54], [-2.76, 0.83, 14.86], [-0.93, 4.29, 15.18], [-0.93, 6.57, 15.48], [-0.96, 2.1, 16.06], [-2.74, 4.93, 16.44], [-2.78, 0.47, 17.09], [-2.75, 2.69, 17.66], [-0.97, 6.25, 17.8], [-0.9, 3.97, 17.88], [-0.86, 1.54, 18.48], [-2.86, 5.48, 18.85], [-10.17, 0.46, 7.49], [-10.17, 2.73, 7.57], [-8.32, 6.28, 7.95], [-8.32, 3.98, 8.08], [-8.32, 1.61, 8.64], [-10.17, 5.44, 9.04], [-10.17, 3.05, 9.84], [-10.17, 0.75, 9.8], [-8.32, 4.26, 10.35], [-8.32, 6.56, 10.43], [-8.32, 1.97, 11.14], [-10.17, 4.97, 11.54], [-10.17, 0.42, 12.11], [-10.17, 2.7, 12.32], [-8.32, 6.2, 12.72], [-8.32, 3.92, 12.91], [-8.34, 1.41, 13.57], [-10.18, 5.59, 13.99], [-10.18, 3.07, 14.57], [-10.18, 0.81, 14.89], [-8.33, 4.26, 15.2], [-8.33, 6.55, 15.42], [-8.3, 2.04, 16.0], [-10.2, 4.95, 16.38], [-10.16, 0.37, 17.15], [-10.16, 2.69, 17.36], [-8.25, 6.21, 17.73], [-8.32, 3.93, 17.63], [-8.31, 1.47, 18.42], [-10.08, 5.3, 18.78], [-8.13, 5.37, 31.0], [-7.28, 1.87, 31.01], [-6.32, 6.79, 30.18], [-9.1, 3.29, 30.18], [-6.36, 3.9, 29.96], [-3.51, 0.4, 29.96], [-4.55, 5.34, 29.21], [-5.31, 1.84, 29.22], [-8.06, 3.61, 28.06], [-7.34, 0.11, 28.06], [-6.32, 5.05, 27.19], [-9.09, 1.55, 27.18], [-6.3, 2.14, 26.93], [-3.56, 5.63, 26.92], [-4.52, 3.56, 26.05], [-5.34, 0.06, 26.05], [-8.09, 1.77, 24.96], [-7.32, 5.25, 24.97], [-6.34, 3.15, 24.1], [-9.06, 6.72, 24.12], [-6.29, 0.26, 23.81], [-3.53, 3.78, 23.91], [-4.56, 1.72, 22.99], [-5.27, 5.18, 23.11], [-8.17, 0.05, 21.76], [-7.24, 3.52, 21.77], [-6.32, 1.54, 20.73], [-9.11, 4.92, 21.17], [-6.33, 5.72, 21.11], [-3.56, 1.99, 20.89], [-4.48, 6.85, 20.02], [-5.23, 3.58, 19.88], [-2.58, 5.37, 31.0], [-1.73, 1.87, 31.01], [-0.77, 6.79, 30.18], [-3.55, 3.29, 30.18], [-0.81, 3.9, 29.96], [-9.05, 0.4, 29.96], [-10.1, 5.34, 29.21], [-10.86, 1.84, 29.22], [-2.52, 3.61, 28.06], [-1.8, 0.11, 28.06], [-0.77, 5.05, 27.19], [-3.55, 1.55, 27.18], [-0.75, 2.14, 26.93], [-9.11, 5.63, 26.92], [-10.07, 3.56, 26.05], [-10.88, 0.06, 26.05], [-2.52, 1.79, 24.99], [-1.72, 5.28, 24.97], [-0.78, 3.22, 24.1], [-3.49, 6.71, 24.18], [-0.74, 0.29, 23.82], [-9.12, 3.81, 23.87], [-10.09, 1.73, 22.99], [-10.84, 5.25, 22.86], [-2.51, 6.98, 21.87], [-1.72, 3.48, 21.8], [-0.74, 1.39, 21.12], [-3.56, 4.88, 21.26], [-0.79, 5.49, 20.68], [-9.09, 2.08, 20.87], [-10.21, 0.35, 19.58], [-10.92, 3.37, 19.85]], "largest_force_eV_per_A": 0.03}, "run_times": ["structure search with the learned potential PET-MAD and D3 (154 atoms): 370 s on 16 vCPUs (AMD EPYC).", "r²SCAN+rVV10 relaxation of a slab in our DFT code, 7 runs (64 to 154 atoms): 44 to 355 s each on 16 vCPUs (AMD EPYC, Intel Xeon).", "r²SCAN+rVV10 single point of a slab in our DFT code, 7 runs (64 to 154 atoms): 67 to 990 s each on 16 vCPUs (AMD EPYC, Intel Xeon)."]}